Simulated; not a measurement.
{"fragment": "NH2", "formula": "H2N", "covered_by": "tmm*, 2 in the cell, or 2.0 a nm²", "abbreviations": {"tmm": "trimethylenemethane, C4H6"}, "face": "Ru(0001)", "about": "Part of a network of reactions for the thermal atomic layer deposition of Ru on itself. The slab was cut from the crystal at rev-vdW-DF2's lattice (a = 2.711, c = 4.276 Å), and is 6.4 Å thick, with its lowest 50% of atoms held. In rev-vdW-DF2's tests of this slab with Cl, CO and an adatom, a finer k-mesh than the energies' moved an energy of adsorption by up to 0.01 eV (0.5%), a wider cell (where the site was the same) by 0.01 eV (0.6%), and more held layers by 0.07 eV (3.3%), where the percentages are of those energies' mean size.", "method": "Plane-wave PAW DFT in our DFT code. rev-vdW-DF2 made the structures and vibrations, from starts that learned potentials proposed, and r²SCAN+rVV10, optB88-vdW and RPBE are single points on those structures. optB88-vdW is close kin to rev-vdW-DF2, so their agreement shows little. RPBE has no dispersion, so it binds large fragments too weakly, to the slab and to each other. A star marks what is adsorbed. Energies are electronic, with no zero-point energy unless they say so. PET-MAD ran with D3 dispersion. The slab is Ru64, with its lowest 32 atoms held, in a cell of 1.02 nm² by 22.5 Å, with a dipole correction. Its k-mesh is 2×2 shifted for structures and 3×3 shifted for energies, which are extrapolated from a Gaussian smearing of 0.2 eV. Each energy had a search for lower electronic states. rev-vdW-DF2's also tested for a magnet, and the other methods have spin only where it found one. In a bond or a structure the slab's atoms are marked (s) and the layer's (l), and z is from the slab's highest atom under the layer alone. Atoms count as bonded within 1.22 times the sum of their covalent radii plus 0.1 Å, and hollows of different stacking aren't told apart. Wavenumbers are with the slab held still, so by the reduced mass the stretch of a bond to one of its atoms is too low, by up to about half where that atom is much the lighter. The layer is held still too, so the stretch of a heavy atom's bond to one of its light atoms can be several times too low. The layer's copies are spectators, and whatever the equation names is added to them. Every structure has that same count, which stay whole on the slab but are arranged anew, and its energy is taken against the layer alone, as its own search arranged it, which needn't be the lowest way. What is added can squeeze the spectators into the rest of a small cell, which can cost more than on a wide face at this coverage. Only a metal atom that is added, bare or in a complex, may bond to spectators, and not if one of its ligands is their like. Any other bond to one counts as another species, and so as another step. Whether such a layer would form, or last at a process's temperature, isn't tested here.", "the_layer_alone_in_rev-vdW-DF2": {"copies_by_their_bonds": {"C to 1 Ru (×3)": 2}}, "known_errors": ["Against 9 binding energies of H, O and small molecules on Ru, Rh and Ir, derived from measurements, the mean absolute error was 0.33 eV (29% of the mean size) in rev-vdW-DF2, 0.49 (43%) in r²SCAN+rVV10, 0.33 (29%) in optB88-vdW and 0.29 (25%) in RPBE. In rev-vdW-DF2, all of them were too strong. RPBE's error is mostly that of NH₃ and two alkanes, which it binds too weakly or not at all. In rev-vdW-DF2, 7 differences between them of over 0.2 eV (0.61 on average) were 25% off, and 100% had the right sign. So rev-vdW-DF2 missed our pass mark (0.2 eV and 25%, with differences under 50% off and 85% right in sign). Trends between faces are barely tested. No measured case had a halogen, a precursor or a large ligand, or was on Mo or a compound.", "That check is of clean faces. Among spectators only two values were checked, water's binding among O on Ru and CO's barrier to burning among O on Rh (with 0.44 of a layer, against the measured 0.5), and the mean absolute error was 0.18 eV (20% of the mean size) in rev-vdW-DF2, 0.33 (37%) in r²SCAN+rVV10, 0.18 (21%) in optB88-vdW and 0.27 (30%) in RPBE. These are too few for a pass.", "A lower arrangement may exist. A fragment that is no step's reactant has seldom had such a start.", "Of 161 random states and tops on covered faces, a search twice as long from another seed found one lower by over 0.1 eV for 29 (18%), by 1.12 eV at most, and only a higher one for 25. It found one for 1 of the 2 that had none.", "In 14 random cases with no spin in the narrower cells, VASP's r²SCAN+rVV10 gave the saddles' heights over their two ends within 0.008 eV of this program's on average (1.0% of their mean size), and 0.04 eV at worst."], "search": "The learned potential PET-MAD relaxed 72 starts, and then 32 changes to the lowest. Some were set aside, as a spectator broke up (7 starts); it bonded to a spectator (5 starts). Another learned potential relaxed the lowest again. DFT relaxed 3 of the proposed structures.", "reaction": "NH3(g) → NH2* + 0.5 H2(g)", "its_energy_eV": {"covered": {"rev-vdW-DF2": -0.63, "r²SCAN+rVV10": -0.69, "optB88-vdW": -0.64, "RPBE": -0.03, "range": "0.66 eV, 133% of their mean size (0.06 eV without RPBE)", "signs": "too near zero to tell"}, "clean": {"rev-vdW-DF2": -0.75, "r²SCAN+rVV10": -0.81, "optB88-vdW": -0.73, "RPBE": -0.18}}, "rise_from_the_clean_face_eV": {"rev-vdW-DF2": 0.11, "r²SCAN+rVV10": 0.12, "optB88-vdW": 0.1, "RPBE": 0.15, "range": "0.05 eV, 42% of their mean size (0.02 eV without RPBE)", "signs": "agree"}, "in_rev-vdW-DF2": {"bonded": "N to 2 Ru", "bonded_on_the_clean_face": "N to 2 Ru", "bonds_to_the_slab_Å": {"N1–Ru(s)": [2.12, 2.12]}, "own_bonds_Å": {"N1–H2": 1.02, "N1–H3": 1.02}, "bader_charge_e": -0.35, "bader_charges_e": {"N1": -1.05, "H2": 0.35, "H3": 0.35}, "work_function_eV": {"the_layer_alone": 4.29, "with_it": 4.02}, "wavenumbers_cm-1": "156 290 466 598 617 673 1496 3320 3403", "to_the_nearest_spectators_Å": ["H3–C(l) 3.17", "H2–C(l) 3.23"], "structure_Å": "N1 0.00 0.00 1.67; H2 -0.02 0.82 2.29; H3 -0.01 -0.83 2.27; Ru(s) -1.35 0.05 0.03; Ru(s) 1.28 0.05 -0.02; C(l) 2.78 -2.33 2.14; C(l) 2.78 2.44 2.16"}, "run_times": ["a search for a fragment's layers with the learned potential PET-MAD (124 atoms): 1,843 s on 16 vCPUs (AMD EPYC).", "anneals by molecular dynamics, and relaxations with a learned potential, and not DFT (84 atoms): 95 s on one shared H100.", "relaxations with a learned potential, and not DFT, 2 runs (84 to 87 atoms): 2 s each on one shared H100.", "rev-vdW-DF2 relaxation of a slab in our DFT code, 7 runs (84 to 87 atoms): 69 to 182 s each on 16 vCPUs (AMD EPYC, Intel Xeon).", "rev-vdW-DF2 single point on a slab in our DFT code, with a search for lower electronic states, 4 runs (84 to 87 atoms): 44 to 834 s each on 16 vCPUs (AMD EPYC, Intel Xeon).", "a search for a fragment's poses with the learned potential PET-MAD (67 atoms): 60 s on 16 vCPUs (AMD EPYC).", "a search for a fragment's poses among spectators with the learned potential PET-MAD (87 atoms): 217 s on 16 vCPUs (AMD EPYC).", "r²SCAN+rVV10 single point on a slab in our DFT code, with a search for lower electronic states, 2 runs (84 to 87 atoms): 140 to 376 s each on 16 vCPUs (AMD EPYC, Intel Xeon).", "optB88-vdW single point on a slab in our DFT code, with a search for lower electronic states, 2 runs (84 to 87 atoms): 50 to 86 s each on 16 vCPUs (AMD EPYC, Intel Xeon).", "RPBE single point on a slab in our DFT code, with a search for lower electronic states, 2 runs (84 to 87 atoms): 30 to 44 s each on 16 vCPUs (AMD EPYC).", "rev-vdW-DF2 force constants of an adsorbate by finite differences in our DFT code (87 atoms): 701 s on 16 vCPUs (Intel Xeon)."]}